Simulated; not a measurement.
{"formula": "LaCr2CmO6", "space_group": "Pmc2_1", "property": "band gap", "method": {"name": "HSE06, without phonons or spin–orbit coupling, but for the values that name the coupling", "program": "dft", "known_error": "We have no test on such magnets, and in our tests on four magnetic dioxides of actinides HSE06 missed the measured gap by 0.3 eV on average."}, "notes": ["Excitations within a partly filled d shell can absorb light far below this gap.", "That is with the moments along c, and is only an estimate, since a magnet's band edges may be other states in the two methods.", "Coordinates of k are in the reciprocal axes of the conventional cell.", "The remaining notes are on the crystal's structure and ground state.", "Nearly all the compounds of Cm from which the hull is built are copies of like elements' compounds, so a missing competing phase is likelier than usual.", "r²SCAN+U can choose the wrong magnetic order, or give one to a crystal that really has none."], "values": {"band_gap_eV": 4.35, "gap_type": "indirect", "valence_top_at": "zone-boundary point k = (0, 0.5, 0.5)", "conduction_bottom_at": "Γ", "least_direct_gap_eV": 4.4, "least_direct_gap_at": "zone-boundary point k = (0, 0.5, 0.5)", "band_gap_with_spin_orbit_eV": 4.28, "sizes_of_the_largest_moments_within_atomic_spheres_μB": {"Cm": 6.44, "Cr": 2.4}}, "structure": {"cell": {"a": 7.744, "b": 5.456, "c": 5.515}, "sites": [["La", "2a", 0, 0.2428, 0], ["Cr", "4c", 0.253, 0.2484, 0.4661], ["Cm", "2b", 0.5, 0.2602, 0.9205], ["O", "2a", 0, 0.3203, 0.4542], ["O", "2b", 0.5, 0.1651, 0.488], ["O", "4c", 0.2133, 0.0383, 0.7541], ["O", "4c", 0.2961, 0.4631, 0.1799]], "relaxed_in": "r²SCAN+U (U = 1 eV on Cr)", "starting_structure": "a guess, made by putting other elements into another crystal's structure, with its cell estimated from like compounds, by learned potentials and a fit to DFT's volumes"}, "ground_state": {"method": "r²SCAN+U", "program": "dft", "energy_above_hull_meV_per_atom": 3, "band_gap_eV": 2.87, "band_gap_with_spin_orbit_eV": 2.8, "magnetic_order": "antiferromagnetic"}, "notes_on_the_results": {"notes": ["The gap with spin–orbit coupling is HSE06's, less the 0.07 eV that the coupling takes from the gap in r²SCAN+U on this structure."]}, "run_times": {"this_property": ["HSE06 single point with band energies (20 atoms, 32 k-points, bands at 1 k-point, spin-polarised): 5.1 min on 16 vCPUs (Intel Xeon)."]}}